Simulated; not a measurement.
{"material": "amorphous SiO₂/largely crystalline HfO₂ with an oxide layer of Eu, at 3.6×10¹⁴ cations/cm²", "family": "thinner and thicker dipole layers between amorphous silica and largely crystalline hafnia", "design": {"dopant": "Eu", "codopant": null, "share": 50, "cations": 4}, "added_cations_1e14_per_cm2": {"Eu": 3.63}, "method": "Learned potentials made this structure. NEP89 quenched the two films, and PET-MAD relaxed them, and then, with every mass set to 25 u, melted the middle of the stack at 5000 K, held it at 3200 K for 4.5 ps, cooled it to 1400 K in 9 ps and then to 100 K, and relaxed it. r²SCAN in VASP at 420 eV (PAW, Γ point, dipole correction) then relaxed it for up to 12 steps, towards 0.12 eV/Å. Atoms tagged 0 stayed where the potentials put them, and those tagged 2 moved as one body. A threshold shift is the vacuum step of a blank, which is the same stack with a layer of HfO₂, less this stack's. The learned potential is poor for open 4f shells, so it melted Y in place of Eu, and only the DFT relaxation tells the two apart. There Eu is trivalent, with its 4f electrons held in the core, so their levels are left out of the gap. Our DFT code has no PAW file of Eu, Gd or Yb with 4f in the core, so VASP calculated these cells. The undoped ones are our DFT code's. The blank's layer has as many cations as this one. What HSE06 adds to the blank is taken from a blank with eight. No cell was tested for whether bonds still join the silica to the hafnia.", "check_against_measurements": "At this dose the method failed its check. With La, Al and Y, mean shifts from the blank were 0.165 V off, where predicting no shift gives 0.166, though the three came out in the measured order. From the stack with no layer, which wasn't the check's zero, they were 0.05 V off. The measured values were interpolated or scaled from other doses, and the other elements and quantities are unchecked at this one. No measured shift was compared for Eu.", "limits": "There is no silicon channel, gate metal or fixed charge, and the layer was put at the interface by hand. The potentials have no explicit long-range electrostatics. PET-MAD's energies favour large dipoles more than r²SCAN's do, so it probably exaggerates differences between layers. The slab's free faces can set its gap. The melt's height is fixed by an assumed volume for each oxide, which the added thickness mostly repeats.", "note": "This is one small glass. Its step scatters from glass to glass by 0.6 to 1.2 V, depending on the layer, so only the mean of many is a prediction. A state's shares are of its weight inside VASP's PAW spheres, and another division would give other shares.", "zero_of_the_shifts": "The blank only adds HfO₂ to HfO₂, which should shift nothing, yet its vacuum step lies 0.21 ± 0.05 V from that of the stack with no layer, for an unknown cause. So the zero of these shifts is unsure by about that much, and those from the blank were mostly more negative than the measured ones.", "threshold_shift_of_all_cells_V": {"mean": -0.26, "standard_error": 0.078, "cells": 127, "mean_from_the_stack_with_no_layer": -0.049}, "r2SCAN": {"vacuum_step_hafnia_less_silica_eV": -1.416, "slab_gap_eV": 4.181, "highest_filled_state_shares": {"O": 0.89, "Si": 0.0, "Hf": 0.03, "Eu": 0.08}, "lowest_empty_state_shares": {"O": 0.14, "Si": 0.0, "Hf": 0.77, "Eu": 0.08}, "threshold_shift_V": 0.166, "largest_force_left_eV_per_angstrom": 0.094, "dopants": {"Eu": {"effective_coordination_number": 5.54, "oxygen_bond_angstrom": 2.32, "share_of_its_oxygens_on_Si": 0.48, "share_of_its_oxygens_on_Hf": 0.76}}, "Si_O_Si_bridges": 40, "oxygens_on_one_Si": 17, "O_O_bonds": 0}, "structure_from_the_learned_potentials": {"cell_angstrom": [10.5, 10.5, 28.0], "elements": "O O Si O O O O O O Si Si Si Si O O Si O Si O O O Si Si O O Si O O Si O O O O Si O Si Si O O Si O O O O O O O O Si O O O Si O O O O Si Si Si Si O Si Si O O O O O Si O O Hf O O Hf O Hf Hf O O O Hf Hf O O Hf O Hf O Hf O O O Hf O Hf O O O O O Hf O O O O O O O O O O O O O O O O Hf O O Hf Hf O O O Hf O O Hf Hf O O O Hf O O Hf Hf O Hf Hf Hf O Eu Eu O Eu O O O O Eu", "tags": "1100100101001000111011101110101010011110011010010110010101100001001110102121212121212111222222121111122122221112111121111112112222112222122121221111111111", "positions_angstrom": [[5.196, 8.039, 16.847], [4.374, 8.452, 10.016], [0.344, 5.976, 6.324], [9.718, 9.804, 5.512], [5.235, 2.48, 10.437], [4.152, 6.838, 8.01], [7.251, 0.693, 5.396], [0.275, 7.7, 12.371], [0.529, 8.757, 7.631], [6.562, 10.047, 11.476], [0.458, 9.596, 9.003], [3.5, 6.407, 6.583], [8.133, 6.11, 13.619], [6.832, 5.11, 6.874], [0.654, 3.058, 8.055], [5.507, 4.121, 6.742], [6.8, 10.283, 9.908], [9.547, 0.032, 11.705], [7.894, 5.612, 9.278], [6.113, 8.684, 8.016], [3.032, 1.963, 8.814], [4.154, 3.087, 9.356], [8.887, 5.537, 10.564], [4.323, 5.068, 6.126], [2.5, 8.747, 13.459], [0.855, 8.78, 13.448], [10.157, 6.472, 10.168], [5.189, 3.599, 8.25], [1.418, 2.02, 8.996], [5.562, 2.706, 5.87], [8.292, 6.008, 11.99], [8.28, 10.356, 7.6], [0.572, 3.902, 12.576], [6.818, 10.139, 8.283], [4.544, 0.043, 5.48], [4.918, 2.14, 11.972], [6.859, 1.646, 17.583], [6.041, 8.6, 12.11], [0.142, 10.134, 12.852], [5.759, 1.071, 6.033], [3.595, 9.379, 7.63], [7.629, 7.656, 14.001], [9.327, 3.982, 10.65], [9.48, 6.137, 7.253], [5.318, 2.514, 17.941], [8.721, 3.647, 7.604], [3.735, 7.748, 5.621], [9.774, 9.849, 10.226], [0.486, 8.895, 5.996], [1.11, 2.525, 10.511], [8.019, 10.188, 12.18], [1.92, 6.02, 6.801], [4.563, 8.34, 8.434], [1.343, 8.564, 9.976], [1.916, 9.595, 5.552], [3.263, 4.238, 9.995], [0.292, 7.362, 5.427], [6.176, 8.299, 13.75], [10.344, 3.003, 11.417], [8.717, 0.44, 6.128], [3.476, 9.358, 6.002], [0.119, 4.393, 5.845], [10.071, 3.192, 6.839], [0.83, 7.297, 10.896], [9.642, 1.796, 6.126], [0.574, 0.648, 8.627], [4.911, 7.315, 14.079], [3.384, 2.503, 12.258], [6.696, 1.898, 15.946], [8.234, 5.179, 7.741], [9.546, 1.659, 11.758], [5.866, 0.78, 7.63], [6.69, 5.945, 21.077], [7.024, 5.137, 14.174], [4.941, 7.058, 20.786], [0.666, 4.584, 14.621], [6.689, 4.572, 22.549], [4.762, 4.454, 18.378], [1.443, 3.281, 22.177], [8.183, 8.211, 16.737], [3.192, 4.572, 22.548], [8.215, 0.475, 17.12], [8.442, 8.531, 22.173], [2.684, 4.384, 11.909], [1.444, 9.786, 20.59], [0.397, 8.434, 14.977], [8.709, 4.553, 18.516], [1.566, 0.716, 17.005], [3.19, 5.945, 21.075], [3.191, 9.822, 22.549], [10.191, 0.698, 21.073], [10.191, 4.574, 22.55], [3.192, 2.131, 22.604], [6.692, 7.381, 22.602], [1.448, 9.795, 18.46], [1.443, 4.536, 20.593], [5.468, 1.2, 14.7], [10.221, 5.912, 19.015], [5.729, 9.663, 14.5], [4.376, 5.358, 12.295], [6.673, 5.504, 18.915], [8.44, 4.536, 20.594], [8.442, 3.281, 22.177], [8.476, 5.735, 16.933], [10.191, 2.133, 22.601], [3.19, 7.381, 22.6], [4.941, 1.81, 20.786], [10.191, 7.384, 22.601], [2.89, 3.537, 17.828], [4.596, 0.066, 16.646], [3.887, 2.181, 15.317], [8.44, 9.786, 20.589], [10.412, 8.541, 17.867], [10.148, 0.375, 18.961], [5.708, 2.712, 13.301], [3.297, 0.453, 18.966], [8.441, 7.061, 20.785], [10.477, 3.497, 18.284], [6.514, 0.467, 18.793], [8.48, 9.494, 18.382], [3.227, 5.759, 18.96], [6.714, 8.35, 18.799], [3.385, 1.688, 17.193], [6.691, 0.695, 21.076], [0.902, 5.731, 16.495], [2.555, 4.788, 14.089], [10.19, 9.824, 22.543], [1.442, 8.531, 22.173], [4.941, 9.783, 20.592], [1.443, 1.813, 20.786], [9.924, 7.243, 16.296], [1.42, 4.938, 18.349], [4.942, 4.534, 20.591], [6.692, 2.131, 22.603], [6.692, 9.822, 22.548], [4.942, 8.529, 22.175], [2.947, 8.677, 17.752], [8.441, 1.812, 20.785], [3.191, 0.696, 21.077], [6.716, 6.861, 17.324], [1.441, 7.061, 20.784], [4.906, 9.437, 18.381], [10.19, 5.946, 21.077], [4.942, 3.28, 22.175], [2.098, 6.36, 11.243], [3.923, 7.486, 11.857], [3.662, 8.691, 15.529], [5.288, 5.326, 16.686], [10.03, 1.768, 17.064], [0.149, 2.957, 15.4], [9.588, 5.981, 14.411], [7.936, 2.791, 18.039], [5.439, 0.562, 12.137], [4.938, 4.756, 14.359]]}, "structure_after_r2SCAN": {"cell_angstrom": [10.5, 10.5, 28.0], "elements": "O O Si O O O O O O Si Si Si Si O O Si O Si O O O Si Si O O Si O O Si O O O O Si O Si Si O O Si O O O O O O O O Si O O O Si O O O O Si Si Si Si O Si Si O O O O O Si O O Hf O O Hf O Hf Hf O O O Hf Hf O O Hf O Hf O Hf O O O Hf O Hf O O O O O Hf O O O O O O O O O O O O O O O O Hf O O Hf Hf O O O Hf O O Hf Hf O O O Hf O O Hf Hf O Hf Hf Hf O Eu Eu O Eu O O O O Eu", "tags": "1100100101001000111011101110101010011110011010010110010101100001001110102121212121212111222222121111122122221112111121111112112222112222122121221111111111", "positions_angstrom": [[5.42, 7.971, 16.695], [4.413, 8.522, 10.004], [0.344, 5.976, 6.324], [9.718, 9.804, 5.512], [5.218, 2.29, 10.325], [4.152, 6.838, 8.01], [7.251, 0.693, 5.396], [0.368, 7.635, 12.296], [0.529, 8.757, 7.631], [6.628, 9.966, 11.444], [0.458, 9.596, 9.003], [3.5, 6.407, 6.583], [8.296, 6.024, 13.56], [6.832, 5.11, 6.874], [0.654, 3.058, 8.055], [5.507, 4.121, 6.742], [6.869, 10.272, 9.897], [9.592, 0.015, 11.72], [7.906, 5.598, 9.278], [6.113, 8.684, 8.016], [3.04, 1.882, 8.688], [4.155, 2.972, 9.278], [8.963, 5.492, 10.505], [4.323, 5.068, 6.126], [2.605, 8.713, 13.296], [0.964, 8.712, 13.36], [10.22, 6.427, 10.078], [5.189, 3.599, 8.25], [1.441, 1.997, 8.947], [5.562, 2.706, 5.87], [8.407, 5.97, 11.934], [8.28, 10.356, 7.6], [0.666, 3.903, 12.484], [6.818, 10.139, 8.283], [4.544, 0.043, 5.48], [4.972, 2.017, 11.881], [7.061, 1.549, 17.389], [6.209, 8.47, 12.013], [0.185, 10.067, 12.855], [5.759, 1.071, 6.033], [3.595, 9.379, 7.63], [7.764, 7.552, 13.955], [9.405, 3.934, 10.576], [9.48, 6.137, 7.253], [5.529, 2.421, 17.744], [8.721, 3.647, 7.604], [3.735, 7.748, 5.621], [9.801, 9.835, 10.239], [0.486, 8.895, 5.996], [1.181, 2.455, 10.484], [8.055, 10.198, 12.193], [1.92, 6.02, 6.801], [4.563, 8.34, 8.434], [1.374, 8.55, 9.939], [1.916, 9.595, 5.552], [3.249, 4.115, 9.906], [0.292, 7.362, 5.427], [6.318, 8.174, 13.654], [10.417, 2.969, 11.369], [8.717, 0.44, 6.128], [3.476, 9.358, 6.002], [0.119, 4.393, 5.845], [10.071, 3.192, 6.839], [0.9, 7.238, 10.809], [9.642, 1.796, 6.126], [0.574, 0.648, 8.627], [5.056, 7.187, 13.975], [3.472, 2.453, 12.234], [6.911, 1.782, 15.744], [8.234, 5.179, 7.741], [9.63, 1.641, 11.79], [5.866, 0.78, 7.63], [6.912, 5.831, 20.87], [7.227, 5.002, 14.105], [5.163, 6.944, 20.58], [0.843, 4.571, 14.484], [6.911, 4.458, 22.343], [4.976, 4.354, 18.204], [1.664, 3.167, 21.971], [8.414, 8.103, 16.605], [3.414, 4.458, 22.341], [8.391, 0.342, 16.944], [8.663, 8.418, 21.966], [2.769, 4.32, 11.808], [1.666, 9.673, 20.384], [0.616, 8.318, 14.907], [8.92, 4.433, 18.327], [1.82, 0.578, 16.793], [3.412, 5.831, 20.868], [3.412, 9.708, 22.342], [10.413, 0.584, 20.866], [10.413, 4.461, 22.343], [3.413, 2.017, 22.397], [6.913, 7.267, 22.395], [1.669, 9.713, 18.288], [1.664, 4.422, 20.387], [5.66, 1.072, 14.538], [10.438, 5.798, 18.815], [5.876, 9.544, 14.376], [4.495, 5.224, 12.121], [6.886, 5.406, 18.736], [8.661, 4.422, 20.388], [8.663, 3.167, 21.97], [8.679, 5.636, 16.78], [10.413, 2.019, 22.395], [3.412, 7.267, 22.393], [5.163, 1.696, 20.58], [10.413, 7.27, 22.394], [3.108, 3.436, 17.642], [4.804, -0.008, 16.475], [4.13, 2.137, 15.161], [8.661, 9.672, 20.382], [10.639, 8.449, 17.736], [10.375, 0.274, 18.771], [5.888, 2.577, 13.126], [3.502, 0.378, 18.779], [8.662, 6.947, 20.579], [10.679, 3.397, 18.074], [6.711, 0.382, 18.613], [8.701, 9.388, 18.206], [3.439, 5.638, 18.777], [6.935, 8.261, 18.632], [3.599, 1.598, 17.01], [6.912, 0.582, 20.87], [1.127, 5.64, 16.35], [2.699, 4.824, 13.946], [10.412, 9.71, 22.336], [1.664, 8.418, 21.967], [5.162, 9.669, 20.386], [1.664, 1.699, 20.58], [10.143, 7.127, 16.226], [1.638, 4.806, 18.175], [5.164, 4.42, 20.385], [6.914, 2.017, 22.396], [6.914, 9.708, 22.342], [5.163, 8.415, 21.969], [3.173, 8.574, 17.647], [8.663, 1.698, 20.579], [3.412, 0.582, 20.871], [6.922, 6.774, 17.162], [1.662, 6.947, 20.578], [5.142, 9.353, 18.202], [10.412, 5.833, 20.871], [5.164, 3.166, 21.968], [2.158, 6.274, 11.127], [4.004, 7.408, 11.789], [3.751, 8.577, 15.409], [5.492, 5.26, 16.549], [10.241, 1.649, 16.796], [0.428, 2.894, 15.184], [9.761, 5.933, 14.319], [8.141, 2.691, 17.844], [5.438, 0.418, 12.095], [5.09, 4.593, 14.231]]}, "run_times": ["melt and quench of 2 cells with the learned potential PET-MAD, 64 runs (154 atoms): 1,886 to 5,614 s each on 4 vCPUs (AMD EPYC, Intel Xeon).", "r²SCAN relaxation in VASP, 127 runs (154 atoms): 874 to 3,984 s each on 16 vCPUs (AMD EPYC, Intel Xeon).", "HSE06 single point in VASP, 4 runs (154 atoms): 1,485 to 1,872 s each on 16 vCPUs (AMD EPYC, Intel Xeon)."]}